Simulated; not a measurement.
{"series": "Core levels after adsorption of O on hydroxylated SiO₂", "what_changes": "its form and face", "about": "These values are gathered from the members' own records, and the series may have further members that aren't given here. A pair of members is compared in the methods that have both. The methods disagree on it if two put it in opposite orders, each by more than any stated margin, and it's otherwise too close to tell if one is within that margin. Signs are counted likewise. A percentage is null where the mean size is within the margin. Agreement between methods doesn't show that they're right.", "quantities": [{"quantity": "O 1s binding energy from the clean face's vacuum level, in eV", "methods_and_checks": ["Plane-wave PAW DFT in VASP 6.6.1, as the difference of total energies with and without a core hole, corrected on a surface for the hole's periodic images. Each functional takes the same structure, which r²SCAN+rVV10 in our DFT code relaxed, mostly from a learned potential's proposal. Each element's binding energies are tied to one measured line, so the functionals' agreement on their size shows little, and it's their changes between members that test them. The runs have a frozen core, and on our test molecules r²SCAN's 2p shifts of Al, Si, P and S were on average 6 to 7% larger than all-electron PySCF's, by up to 0.6 eV, and some metals' were off by as large a share or more. A small shift whose initial- and final-state parts nearly cancel can be off by a larger one. A member with unlike atoms of an element gives the sort that its note names. Unless the quantity names an element, that atom can be of another element from one member to the next, as the one that binds comes first. Outside metals each face has its own zero, its vacuum level, so a change of binding energy between faces includes that of their potentials, and spectra wouldn't show it as it stands. Members can differ in their site and coverage, and their own records have the known errors."], "members": [{"member": "α-quartz SiO₂(0001) with 9.7 geminal silanols per nm²", "note": "1s of O, bonded to O and Si of the surface; its own record has a doubt; its sort is unchecked against measurements. Its energy was slow to settle, probably as electrons drifted into a level that the hole pulls down, so every functional's value may include some or all of that transfer.", "HSE06": 539.1, "PBEsol": 538.94}, {"member": "α-quartz SiO₂(10-10) with 7.6 vicinal silanols per nm²", "note": "1s of O, bonded to O and Si of the surface; its own record has a doubt; its sort is unchecked against measurements. Its energy was slow to settle, probably as electrons drifted into a level that the hole pulls down, so every functional's value may include some or all of that transfer.", "HSE06": 539.32, "PBEsol": 539.16}, {"member": "α-cristobalite SiO₂(101) with 4.9 single silanols per nm²", "note": "1s of O, bonded to O and Si of the surface; its own record has a doubt; its sort is unchecked against measurements. Its energy was slow to settle, probably as electrons drifted into a level that the hole pulls down, so every functional's value may include some or all of that transfer.", "HSE06": 539.0}, {"member": "amorphous SiO₂ with 4.1 OH per nm²", "note": "1s of O, bonded to O and Si of the surface; its own record has a doubt; its sort is unchecked against measurements. Its energy was slow to settle, probably as electrons drifted into a level that the hole pulls down, so every functional's value may include some or all of that transfer.", "HSE06": 539.54, "PBEsol": 539.3}]}, {"quantity": "shift from the substrate's own line, of a surface atom that the species has changed, in eV", "methods_and_checks": ["Plane-wave PAW DFT in VASP 6.6.1, as the difference of total energies with and without a core hole, corrected on a surface for the hole's periodic images. Each functional takes the same structure, which r²SCAN+rVV10 in our DFT code relaxed, mostly from a learned potential's proposal. Each element's binding energies are tied to one measured line, so the functionals' agreement on their size shows little, and it's their changes between members that test them. The runs have a frozen core, and on our test molecules r²SCAN's 2p shifts of Al, Si, P and S were on average 6 to 7% larger than all-electron PySCF's, by up to 0.6 eV, and some metals' were off by as large a share or more. A small shift whose initial- and final-state parts nearly cancel can be off by a larger one. A member with unlike atoms of an element gives the sort that its note names. Unless the quantity names an element, that atom can be of another element from one member to the next, as the one that binds comes first. Outside metals each face has its own zero, its vacuum level, so a change of binding energy between faces includes that of their potentials, and spectra wouldn't show it as it stands. Members can differ in their site and coverage, and their own records have the known errors."], "members": [{"member": "α-quartz SiO₂(0001) with 9.7 geminal silanols per nm²", "note": "1s of surface O bonded to Si, and to O of the species; its own record has a doubt; its sort is unchecked against measurements. Its energy was slow to settle, probably as electrons drifted into a level that the hole pulls down, so every functional's value may include some or all of that transfer.", "HSE06": 1.17, "PBEsol": 1.02}, {"member": "α-quartz SiO₂(10-10) with 7.6 vicinal silanols per nm²", "note": "1s of surface O bonded to Si, and to O of the species; its own record has a doubt; its sort is unchecked against measurements. Its energy was slow to settle, probably as electrons drifted into a level that the hole pulls down, so every functional's value may include some or all of that transfer.", "HSE06": 1.24, "PBEsol": 1.1}, {"member": "α-cristobalite SiO₂(101) with 4.9 single silanols per nm²", "note": "1s of surface O bonded to Si, and to O of the species; its own record has a doubt; its sort is unchecked against measurements. Its energy was slow to settle, probably as electrons drifted into a level that the hole pulls down, so every functional's value may include some or all of that transfer.", "HSE06": 1.16, "PBEsol": 1.07}, {"member": "amorphous SiO₂ with 4.1 OH per nm²", "note": "2p3/2 of surface Si bonded to 3 O, and to O of the species; its sort is unchecked against measurements", "r²SCAN": 0.11, "HSE06": 0.14, "PBEsol": 0.12}]}]}